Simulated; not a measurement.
{"formula": "Ca4Bi2O", "space_group": "I4/mmm", "property": "point defect", "of": {"defect": "O on Bi's site"}, "method": {"name": "r²SCAN+rVV10 supercell at one k-point, searched from several starting structures in PBEsol, corrected for its size, and set against HSE06's band edges", "program": "VASP 6.6.1, with our DFT code for the band edges and the permittivity, and pydefect 0.10.1 for the correction", "known_error": "This sort of defect wasn't checked systematically, but donors' levels deeper than 0.1 eV were 0.4 eV from measured ones on average, and anion vacancies' 0.6 eV; formation energies were 0.5 eV off for Schottky and Frenkel pairs, nearly all in halides, and a like calculation of neutral oxygen vacancies was 0.8 eV off."}, "notes": ["Charges from +1 to −1 were calculated, in a supercell of 49 atoms whose images lie 10.5 Å apart. There, at one mean-value k-point, away from Γ, VASP relaxed nine defect structures with PBEsol, and then, with r²SCAN+rVV10, the best at each charge that the defect held. A relaxation stops, often at its first step in the second functional, once it is predicted to gain under 4 meV more in the first or 8 meV in the second, and that gain is counted. One that runs out of steps may have up to 50 meV left. The size correction (after Kumagai and Oba) uses a static permittivity of 18 to 44 by axis.", "O₂ is taken as no richer than at 1000 K and 1 bar, and all else is at 0 K.", "The remaining notes are on the crystal's structure and ground state.", "Without spin–orbit coupling, the gap in r²SCAN+rVV10 of a compound of Pb, Bi or Po can be far wider than the real one, as it is in PbTe and Bi₂Te₃.", "With spin–orbit coupling a gap in r²SCAN+rVV10 is usually too narrow, so it needn't be nearer the real one than the gap without."], "caution": "Some of these results are doubtful; see the notes after them.", "values": {"host_band_gap_eV": 1.43, "stable_charges": [1, 0, -1], "transition_levels": [{"charges": "+1/0", "above_valence_band_eV": 1.06, "below_conduction_band_eV": 0.36}, {"charges": "0/-1", "above_valence_band_eV": 1.17, "below_conduction_band_eV": 0.26}], "formation_energy_with_fermi_level_at_valence_band_top_eV": {"+1": 1.34, "0": 2.4, "-1": 3.56}, "formation_energy_with_fermi_level_in_mid_gap_eV": 2.05, "growth_for_these_energies": {"favours_the_defect": "most", "chemical_potentials_from_elements_at_0_K_eV": {"O": -6.56, "Bi": -2.87}, "in_equilibrium_with": ["elemental Ca", "solid CaO from the Materials Project"]}, "opposite_growth": {"chemical_potentials_from_elements_at_0_K_eV": {"O": -5.66, "Bi": -0.6}, "in_equilibrium_with": ["solid Ca₃Bi₂ from our own calculations", "solid Ca₅Bi₄ from our own calculations"], "adds_to_formation_energy_eV": 1.36}, "unpaired_electrons": {"+1": 0, "0": 1, "-1": 0}, "capture_of_a_carrier": {"charge_before": 0, "captures": "hole", "zero_phonon_line_eV": 1.06, "relaxation_energy_eV": 0.87, "mean_phonon_energy_meV": null, "huang_rhys_factor": null, "classical_barrier_to_nonradiative_capture_eV": null, "emission_peak_if_radiative_eV": null, "emission_width_at_300_K_eV": null}}, "structure": {"cell": {"a": 4.715, "c": 16.432}, "sites": [["Ca", "4c", 0, 0.5, 0], ["Ca", "4e", 0, 0, 0.1632], ["Bi", "4e", 0, 0, 0.3594], ["O", "2a", 0, 0, 0]], "relaxed_in": "r²SCAN+rVV10", "starting_structure": "a calculated one from the Materials Project"}, "ground_state": {"method": "r²SCAN+rVV10", "program": "our DFT code", "energy_above_hull_meV_per_atom": 0, "magnetic_order": "none"}, "notes_on_the_results": {"notes": ["Aligned by the mean electrostatic potential, HSE06's valence-band top lies 0.15 eV below r²SCAN+rVV10's, and its conduction-band bottom 0.16 eV above r²SCAN+rVV10's, whose gap is 1.11 eV with the supercell's settings. These values leave out spin–orbit coupling, which narrows the ground state's gap by 0.52 eV. Unless it is said below, a deep level stays put while those edges move, so its depth changes by that edge's shift.", "At a charge of +1, it has 4 Ca at 2.34 Å, where Bi had 9 Ca at 3.22 to 3.35 Å (of which 5 Ca are now 3.92 to 4.73 Å away), and lies 1.3 Å off the site. At a charge of 0, with one unpaired electron and 54% of the atoms' spin on one O and four Ca, it has 4 Ca at 2.25 to 2.38 Å, where Bi had 9 Ca at 3.22 to 3.35 Å (of which 5 Ca are now 3.64 to 4.71 Å away), and lies 1.4 Å off the site, and one Ca atom has moved 1.2 Å towards the defect's site. At a charge of −1, it has 4 Ca at 2.17 to 2.33 Å, where Bi had 9 Ca at 3.22 to 3.35 Å (of which 5 Ca are now 3.63 to 4.80 Å away), and lies 1.6 Å off the site, and one Ca atom has moved 1.5 Å towards the defect's site.", "At a charge of 0 the defect can capture a hole from the valence-band top, which frees 1.06 eV. The atoms then rearrange, by 14.3 amu^½ Å in mass-weighted distance, and give 0.87 eV to phonons, so the emission peaks at 0.19 eV. Of that relaxation, 0.16 eV is the correction for the cell's size, mostly for the ions' polarisation beyond it. The motion and its forces are only those within the cell. An atom moves by 1.5 Å or more, so that distance is too long if a like site lies nearer. By the forces that set off that motion, the phonons' mean energy is 18 meV, and so the Huang–Rhys factor is 48. That makes the band 0.30 eV wide at half its height in the cold, and 0.51 eV at 300 K. The two states' parabolas cross 0.01 eV up, which is the classical barrier to capture without light. Any error in HSE06's gap passes into these energies. One pair of parabolas doesn't describe so long a move, so the phonons' energy, the Huang–Rhys factor and the barrier can't be trusted. By these energies so much of what the capture frees goes to phonons that it would hardly give light, so its peak and width are only for information. In our tests in GaN, this method's emission peaks were 0.15 to 0.9 eV too low.", "The charge 0 is stable by only 0.05 eV, which is within this method's error, so it may not be stable at all. Only the nearest neighbours are listed, so longer bonds may be left out."]}, "run_times": {"this_property": ["Our DFT code, r²SCAN single point, 2 runs (7 atoms): 5 s (75 k-points) and 6 s (243 k-points) on 4 vCPUs (AMD EPYC).", "Our DFT code, r²SCAN single point with band energies, 4 runs (7 atoms): from 5 s (75 k-points, bands at 12 k-points) to 8 s (75 k-points, bands at 39 k-points) on 4 vCPUs (AMD EPYC), summing to 25 s.", "Our DFT code, HSE06 single point with band energies (7 atoms, 147 k-points, bands at 3 k-points): 61 s on 16 vCPUs (AMD EPYC).", "Our DFT code, r²SCAN DFPT Γ-point phonons, permittivity and Born charges with their ground state (7 atoms, 147 k-points, 1,176-point k-mesh for the density and further k-points of its own for the field's response): 82 s on 16 vCPUs (AMD EPYC).", "Our DFT code, r²SCAN DFPT Γ-point phonons with their ground state (7 atoms, 512 k-points): 41 s on 16 vCPUs (AMD EPYC).", "pydefect, finite-size charge corrections, 10 runs: 2 to 3 s each on 4 vCPUs, summing to 23 s.", "Its runs, timed or not, include those on the perfect crystal, and any on an element, but not those behind its hull of competing phases."]}}